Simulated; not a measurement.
{"formula": "Ti3Ir2Zn2", "space_group": "Cmmm", "property": "magnetic moments under pressure", "method": {"name": "r²SCAN, from cells of slightly less and more volume with the shape and atoms relaxed, at 0 K", "program": "dft", "known_error": "In our tests of r²SCAN on three strongly magnetic metals, the net moment's fall with pressure was within 12% of the measured one in two of them, but three times too small in YFe₂, and in 29 crystals whose d ln m/d ln V was 1 or more, another meta-GGA found no magnetic order in half, and typically differed by a factor of two in the rest."}, "notes": ["The values leave out spin–orbit coupling.", "The remaining notes are on the crystal's structure and ground state.", "r²SCAN can give a metal moments that are too large, or that the real one lacks, and can choose the wrong order."], "structure": {"cell": {"a": 3.845, "b": 18.792, "c": 2.881}, "sites": [["Ti", "2a", 0, 0, 0], ["Ti", "4i", 0, 0.1438, 0], ["Ir", "4j", 0, 0.4247, 0.5], ["Zn", "4j", 0, 0.286, 0.5]], "relaxed_in": "r²SCAN", "starting_structure": "a calculated one from the Alexandria database"}, "values": {"log_moment_slope_with_log_volume": 0.45, "hydrostatic_bulk_modulus_GPa": 170}, "ground_state": {"method": "r²SCAN", "program": "dft", "energy_above_hull_meV_per_atom": 96, "magnetic_order": "antiferromagnetic"}, "notes_on_the_results": {"notes": ["With 2% less and more volume (steps of 0.02 in ln V), and the shape and atoms relaxed, in the same magnetic order, the pressure changes by +3.58 and −3.24 GPa, which is a bulk modulus of 170 GPa. Each 1% of volume changes a by 0.25%, b by 0.38% and c by 0.37%.", "The integral of the spin density's size, which is 0.23 μB per atom, changes by −1.13% when squeezed and by +0.68% when stretched, so d ln m/d ln V is 0.45."]}, "run_times": {"this_property": ["r²SCAN relaxation in a fixed cell, 9 runs (14 atoms, 440 k-points, spin-polarised): from 51 s to 2.5 min (both of those: 4 steps) on 16 vCPUs (Intel Xeon), summing to 13 min."]}}